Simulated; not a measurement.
{"formula": "C18H16Cl2", "space_group": "P-1", "property": "Bader charges", "method": {"name": "r²SCAN+rVV10, with Bader's analysis of the density", "program": "our DFT code", "known_error": "In our tests on over 100 crystals, our DFT code's and VASP's mean charges of an element differed by 0.01 e in the median, and by about 0.3 e at most, in perchlorates, where our DFT code's match a calculation with all the electrons."}, "notes": ["Sites are numbered by element in the order of the structure's list, and are given only where an element's atoms differ by 0.05 e or more.", "A Bader charge is not an oxidation state: in a salt it's usually smaller, and in an alloy it also counts how the atoms share the space.", "Our own script averages the atoms' charges, and gives any maximum of the density on a bond between two like atoms of a non-metal or metalloid to those atoms.", "The remaining notes are on the crystal's structure and ground state.", "In a crystal of molecules, the gap in r²SCAN+rVV10 was typically 35 to 45% narrower than by G₀W₀ in our tests."], "values": {"mean_charges_e": {"C": -0.02, "H": 0.05, "Cl": -0.26}, "charges_of_unlike_sites_e": {"C1": -0.05, "C2": -0.05, "C3": 0.04, "C4": -0.02, "C5": -0.05, "C6": -0.04, "C7": -0.04, "C8": 0.01, "C9": 0.03}, "mean_basin_volumes_Å3": {"C": 10.6, "H": 6.2, "Cl": 29.3}}, "structure": {"cell": {"a": 5.59, "b": 8.131, "c": 8.251, "alpha": 69.98, "beta": 81.96, "gamma": 83.56}, "sites": [["C", "2i", 0.0774, 0.2381, 0.3428], ["C", "2i", 0.0751, 0.4165, 0.3166], ["C", "2i", 0.0932, 0.2725, 0.8059], ["C", "2i", 0.1058, 0.467, 0.769], ["C", "2i", 0.104, 0.8261, 0.7136], ["C", "2i", 0.2864, 0.5323, 0.8256], ["C", "2i", 0.2865, 0.711, 0.7972], ["C", "2i", 0.3281, 0.1661, 0.8321], ["C", "2i", 0.3882, 0.0523, 0.9847], ["H", "2i", 0.0311, 0.7794, 0.0764], ["H", "2i", 0.0138, 0.2547, 0.6994], ["H", "2i", 0.1039, 0.9655, 0.6914], ["H", "2i", 0.2158, 0.4658, 0.3624], ["H", "2i", 0.2211, 0.1494, 0.4073], ["H", "2i", 0.2518, 0.041, 0.0948], ["H", "2i", 0.4288, 0.4431, 0.8916], ["H", "2i", 0.4296, 0.7607, 0.84], ["Cl", "2i", 0.4699, 0.7999, 0.3562]], "relaxed_in": "r²SCAN+rVV10", "starting_structure": "a measured one from the Crystallography Open Database"}, "ground_state": {"method": "r²SCAN+rVV10", "program": "our DFT code", "energy_above_hull_meV_per_atom": 159, "magnetic_order": "none"}, "run_times": {"this_property": ["Our DFT code, r²SCAN+rVV10 single point with Bader charges (36 atoms, 112 k-points): 17 s on 16 vCPUs (Intel Xeon)."]}}